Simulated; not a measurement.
{"formula": "CsCuTiSe3", "space_group": "P2_1/m", "property": "relaxed structure and formation energy", "method": {"name": "r²SCAN+rVV10", "program": "dft"}, "notes": ["A learned potential took the relaxation's first steps, and DFT finished it. No distortion of lower symmetry was looked for, except any that an order of spins or orbitals brings, so the crystal may be unstable against one.", "The hull is built from a list of measured and predicted phases of these elements, in the same method. Most of those were relaxed by a learned potential and then loosely by DFT, which in a few left the potential's cell as it was.", "In our tests the cohesive energies of 22 transition metals missed by 0.4 eV per atom on average, and a compound carries its elements' errors in proportion.", "A label such as Se1 counts that element's sites, in the structure's order.", "The formation energy is relative to bcc Cs, fcc Cu, ω-Ti (lower in r²SCAN+rVV10 than its usual form) and trigonal Se.", "Our list of phases has no other structure of this formula, so none was compared.", "r²SCAN+rVV10 puts Cu's and Ag's filled d levels too high, so such a compound's gap is typically 0.6 to 1.1 eV too narrow, and can close."], "caution": "Some of these results are doubtful; see the notes after them.", "values": {"formation_energy_eV_per_atom": -1.17, "energy_above_hull_meV_per_atom": 17, "cohesive_energy_eV_per_atom": 4.16, "band_gap_eV": 0.19, "gap_is_direct": false, "least_direct_gap_eV": 0.26, "density_g_per_cm3": 5.25, "volume_Å3_per_atom": 25.37, "magnetic_order": "none", "dimensions_of_bonding": 3, "is_polar": false, "nearest_neighbours_Å": {"Cu–Se": 2.39, "Ti–Se": 2.49, "Cs–Se": 3.51}, "neighbours": {"Cs": "8 Se (7 at 3.51 to 3.68 and 1 at 4.30 Å), 2 Cs at 3.79 Å and 3 Cu (2 at 4.17 and 1 at 4.24 Å)", "Cu": "4 Se (1 at 2.39, 2 at 2.44 and 1 at 2.50 Å), 2 Cu at 2.69 Å and 2 Ti at 3.00 Å [CuSe₄ tetrahedron, angles 102 to 114°]", "Ti": "6 Se at 2.49 to 2.63 Å and 2 Cu at 3.00 Å [TiSe₆ octahedron, angles 81 to 101°]", "Se1": "3 Ti (2 at 2.62 and 1 at 2.63 Å) and 2 Cs at 3.51 Å", "Se2": "3 Cu (2 at 2.44 and 1 at 2.50 Å), 1 Ti at 2.49 Å and 3 Cs (2 at 3.58 and 1 at 4.30 Å)", "Se3": "1 Cu at 2.39 Å, 2 Ti at 2.59 Å and 3 Cs (2 at 3.56 and 1 at 3.68 Å)"}, "shortest_distances_of_other_pairs_Å": {"Ti–Ti": 3.79}, "lowest_mixture_of_other_formulas": [{"formula": "Cs2Cu2TiSe4", "space_group": "P4_2/mcm", "share_of_atoms": 0.75, "formation_energy_eV_per_atom": -1.147, "structure_is_from": "the Materials Project"}, {"formula": "TiSe2", "space_group": "P-3m1", "share_of_atoms": 0.25, "formation_energy_eV_per_atom": -1.304, "structure_is_from": "the Materials Project"}], "energy_above_that_mixture_meV_per_atom": 17}, "structure": {"cell": {"a": 9.039, "b": 3.794, "c": 10.003, "beta": 117.45}, "sites": [["Cs", "2e", 0.0197, 0.25, 0.2662], ["Cu", "2e", 0.5234, 0.25, 0.6031], ["Ti", "2e", 0.4695, 0.25, 0.1614], ["Se", "2e", 0.3475, 0.25, 0.8668], ["Se", "2e", 0.6621, 0.25, 0.4373], ["Se", "2e", 0.7349, 0.25, 0.8592]], "relaxed_in": "r²SCAN+rVV10", "before_relaxation": {"source": "a calculated one from the Alexandria database", "space_group": "P2_1/m", "cell": {"a": 9.197, "b": 3.839, "c": 10.113, "beta": 117.02}, "sites": [["Cs", "2e", 0.0186, 0.25, 0.2619], ["Cu", "2e", 0.5213, 0.25, 0.6032], ["Ti", "2e", 0.4725, 0.25, 0.1638], ["Se", "2e", 0.3499, 0.25, 0.8695], ["Se", "2e", 0.6625, 0.25, 0.4376], ["Se", "2e", 0.7297, 0.25, 0.8575]]}}, "notes_on_the_results": {"notes": ["With a gap as narrow as this crystal's, r²SCAN+rVV10 can put the wrong valley lowest, as it does in Ge.", "Through its 4 Se, Cu shares edges with 2 Cu and 2 Ti, and corners with 2 Cu (Cu–Se–Cu 102°) and 1 Ti. Through its 6 Se, Ti shares edges with 2 Cu and 4 Ti, and a corner with 1 Cu. That count leaves out Cs.", "No moments survive from a start with parallel spins.", "The band gap is indirect, from Γ to the zone-boundary point k = (0, 0, 0.5). The least direct gap lies at a point near k = (0.06, 0, 0.08). Here k is in the reciprocal axes of the conventional cell."], "on_the_method": {"known_error": "On compounds with a large volume per atom in our tests, it missed measured formation enthalpies by 0.06 eV per atom and volumes by 1.7% on average. Its competing phases and elements may have used any of our builds. Put on one zero, their energies agreed within 0.13 meV per atom in nine of ten, but about one magnetic run in fifty ended in another state."}}, "run_times": {"relaxation_and_ground_state": ["The learned potential PET-MAD, first guess at the structure, which DFT may not use (12 atoms): 9 s on 4 vCPUs (AMD EPYC).", "r²SCAN+rVV10 single point, 3 runs (12 atoms): from 12 s (32 k-points, spin-polarised) to 22 s (40 k-points, spin-polarised, light settings) on 4 vCPUs, summing to 48 s.", "r²SCAN+rVV10 single point, 2 runs (12 atoms): 10 s (128 k-points) and 16 s (140 k-points) on 16 vCPUs (Intel Xeon).", "r²SCAN+rVV10 relaxation (12 atoms, 72 k-points, 6 steps): 9 s on 16 vCPUs (AMD EPYC).", "r²SCAN+rVV10 single point with band energies, 3 runs (12 atoms, 72 k-points): from 11 s (bands at 22 k-points) to 24 s (bands at 148 k-points) on 16 vCPUs (Intel Xeon), summing to 50 s.", "Together these used 26 vCPU-minutes."]}}